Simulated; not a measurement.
{"formula": "MgPuCl6", "space_group": "C2/m", "property": "refractive index and optical absorption", "method": {"name": "r²SCAN+rVV10 by independent particles, moved to HSE06's gap, without excitons, local fields, phonons or spin–orbit coupling", "program": "dft", "known_error": "We have no test on magnets, and in our tests on 54 other crystals with direct gaps over 1.2 eV, it missed the refractive index measured below the gap by 3% on average."}, "notes": ["Spin–orbit coupling, which is left out, splits a partly filled f shell, and may change the gap and this spectrum markedly.", "The onsets share the error of HSE06's gap. We have no test on such magnets, and in our tests on four magnetic dioxides of actinides HSE06 missed the measured gap by 0.3 eV on average.", "The remaining notes are on the crystal's structure and ground state.", "A partly filled 5f shell has several states in r²SCAN, and a calculation can end in one that is up to 0.1 eV per atom above the lowest, with another gap and another ranking of the magnetic orders.", "r²SCAN puts the filled 5f levels of plutonium too high and the empty ones too low, so the real gap may be much wider than r²SCAN's, as it was by 1.5 to 2 eV in our tests of three dioxides.", "r²SCAN+rVV10 can choose the wrong magnetic order, or give one to a crystal that really has none."], "caution": "Some of these results are doubtful; see the notes after them.", "structure": {"cell": {"a": 6.373, "b": 10.828, "c": 6.351, "beta": 107.08}, "sites": [["Mg", "2a", 0, 0, 0], ["Pu", "2d", 0, 0.5, 0.5], ["Cl", "4i", 0.2494, 0, 0.7546], ["Cl", "8j", 0.2365, 0.1578, 0.2403]], "relaxed_in": "r²SCAN+rVV10", "starting_structure": "a calculated one from the Alexandria database"}, "values": {"refractive_index_at_long_wavelengths": 1.86, "electronic_permittivity": 3.45, "refractive_index_at_589_nm": 1.92, "refractive_index_at_589_nm_by_polarisation": {"along b": 1.83, "at 40° from c": 1.95, "at 23° from a": 1.98}, "birefringence_at_long_wavelengths": 0.102, "birefringence_at_589_nm": 0.143, "abbe_number": null, "onset_of_direct_absorption_at_1_per_μm_eV": 2.71, "onset_above_band_gap_eV": 0.12, "onset_of_direct_absorption_at_10_per_μm_eV": 3.42, "direct_absorption_at_589_nm_per_μm": 0, "efficiency_of_an_ideal_solar_cell_0.5_μm_thick_by_direct_absorption_percent": 7.5}, "ground_state": {"method": "r²SCAN+rVV10", "program": "dft", "energy_above_hull_meV_per_atom": 45, "magnetic_order": "ferromagnetic", "kind_of_order_is_decided_in_this_method": false}, "notes_on_the_results": {"notes": ["Every transition is moved up by 1.46 eV, which makes the least direct gap 2.65 eV, as in HSE06. The band gap in HSE06 is 2.59 eV, and without phonons nothing is absorbed between the two.", "The transition across r²SCAN+rVV10's least direct gap, at Γ, is forbidden or nearly so: its Kane energy 2|p|²/m is under 0.01 eV. No transition at that point up to 3.0 eV higher has a mean Kane energy of 1 eV.", "Some polarisation reaches 1 per μm at 2.68 eV, and at 3.15 eV all of them do, a spread of 0.47 eV. The first polarisation lies at 19° from a and the last along b, 90° apart. In between, the strongest absorption falls back to 1.6 per μm, at 3.01 eV.", "Up to 10 eV, the mean ε₂, smoothed by 0.1 eV, has peaks of 1.1 at 3.5 eV, 1.8 at 5.5 eV, 2.9 at 7.1 eV and 2.9 at 8.6 eV.", "The mean index rises by 0.0744 from 656 to 486 nm, for an Abbe number of 12.4, which doesn't count, since the crystal absorbs at or near those wavelengths.", "Sunlight (AM1.5G) offers 5.1 mA/cm² above the band gap of 2.59 eV, of which a film 500 nm thick on a mirror, with no reflection at its front, absorbs 3.6 by direct transitions. With only the radiative loss of a perfect absorber with that gap, a film's efficiency would be 7.5%. That is as uncertain as the absorption near the edge.", "The shift exceeds the gap that it corrects, so the strength of the absorption near the edge is uncertain. Where that absorption is strong, the index is uncertain too, even at long wavelengths. In a magnet one shift for all transitions is crude, and those within an ion's own shell, which colour many such crystals, are missing. Local fields would lower the index and the absorption most for light polarised perpendicular to its layers. In our tests on four layered semiconductors, that index less the one within the layers was 0.2 to 0.6 too high, so a large birefringence may be half the real one, and a small one many times too small or of the wrong sign. With Pu, spin–orbit coupling could lower the edge by anything from almost nothing to about 1.2 eV, and no value from this spectrum is corrected for that. If p, d or f levels of Pu form a band edge, spin–orbit coupling mixes them, which can brighten a weak or forbidden transition, though not one that parity forbids, and can shrink the spread between polarisations. r²SCAN+rVV10 misplaces the f levels of Pu, so the transitions from or to them are unreliable.", "The remaining notes are on the crystal's structure and ground state.", "The ground state's moments on plutonium are the spins alone, without the orbital moments that spin–orbit coupling brings. The real moments on plutonium, and their order, may be quite different, or they may vanish.", "The magnetic order is undecided, since the lowest states are too close to rank with confidence.", "The gap depends on the order: in r²SCAN+rVV10 and on the same k-points, another state, with opposed spins and no net moment, has a gap that is 0.10 eV wider."]}, "run_times": {"this_property": ["HSE06 single point with band energies, 2 runs (8 atoms, 36 k-points, bands at 4 k-points, spin-polarised): 2.8 to 3.2 min each on 16 vCPUs (AMD EPYC).", "PBEsol+U single point, 2 runs (8 atoms, 18 k-points, spin-polarised): 6 to 8 s each on 4 vCPUs (AMD EPYC).", "PBEsol+U search for the lowest filling of the orbitals (8 atoms, 18 k-points, spin-polarised, light settings): 54 s on 4 vCPUs (AMD EPYC).", "r²SCAN+rVV10 single point with independent-particle optics, 2 runs (8 atoms, 192 k-points, spin-polarised): 38 s (1 k-point for the optics, 25 empty bands) and 3.4 min (51 empty bands, k·p interpolation between the k-points) on 16 vCPUs.", "Together these used 2.8 vCPU-hours."]}}